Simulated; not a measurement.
{"formula": "CuGa2SeS3", "space_group": "P1", "property": "magnetic moments under pressure", "method": {"name": "r²SCAN, from cells of slightly less and more volume with the shape and atoms relaxed, at 0 K", "program": "dft", "known_error": "In our tests of r²SCAN on three strongly magnetic metals, the net moment's fall with pressure was within 12% of the measured one in two of them, but three times too small in YFe₂, and in 29 crystals whose d ln m/d ln V was 1 or more, another meta-GGA found no magnetic order in half, and typically differed by a factor of two in the rest."}, "notes": ["The remaining notes are on the crystal's structure and ground state.", "r²SCAN can give a metal moments that are too large, or that the real one lacks, and can choose the wrong order."], "values": {"log_moment_slope_with_log_volume": 2.96, "hydrostatic_bulk_modulus_GPa": 36.8}, "structure": {"cell": {"a": 5.355, "b": 5.391, "c": 6.327, "alpha": 113.67, "beta": 114.67, "gamma": 90.48}, "sites": [["Cu", "1a", 0, 0, 0], ["Ga", "1a", 0.5201, 0.491, 0.0096], ["Ga", "1a", 0.7782, 0.2543, 0.5176], ["Se", "1a", 0.3811, 0.8676, 0.2752], ["S", "1a", 0.1509, 0.1178, 0.7584], ["S", "1a", 0.6437, 0.6211, 0.7576], ["S", "1a", 0.9013, 0.3785, 0.2648]], "relaxed_in": "r²SCAN", "starting_structure": "a calculated one from the Open Quantum Materials Database"}, "ground_state": {"method": "r²SCAN", "program": "dft", "energy_above_hull_meV_per_atom": 83, "magnetic_order": "ferromagnetic"}, "notes_on_the_results": {"notes": ["With 2% less and more volume (steps of 0.02 in ln V), and the shape and atoms relaxed, in the same magnetic order, the pressure changes by +0.76 and −0.72 GPa, which is a bulk modulus of 36.8 GPa. Each 1% of volume changes a by 0.67%, b by 0.59% and c by 0.03%, and the angles too.", "The integral of the spin density's size, which is 0.14 μB per atom, changes by −7.31% when squeezed and by +4.55% when stretched, so d ln m/d ln V is 2.96. The net moment changes by −0.064 and +0.037 μB per formula unit."]}, "run_times": {"this_property": ["r²SCAN relaxation in a fixed cell, 9 runs (7 atoms, 648 k-points, spin-polarised): from 75 s (3 steps) to 2.6 min (5 steps) on 16 vCPUs (AMD EPYC), summing to 15 min."]}}